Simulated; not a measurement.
{"material": "amorphous SiO₂/largely crystalline HfO₂ with an oxide layer of 50% Ac and 50% Zr", "family": "dipole layers between amorphous silica and largely crystalline hafnia", "design": {"dopant": "Zr", "codopant": "Ac", "share": 50}, "added_cations_1e14_per_cm2": {"Ac": 3.63, "Zr": 3.63}, "method": "Learned potentials made this structure. NEP89 quenched the two films, and PET-MAD relaxed them, and then, with every mass set to 25 u, melted the middle of the stack at 5000 K, held it at 3200 K for 4.5 ps, cooled it to 1400 K in 9 ps and then to 100 K, and relaxed it. r²SCAN at 500 eV (PAW, Γ point, dipole correction) then relaxed it for up to 12 steps, towards 0.12 eV/Å. Atoms tagged 0 stayed where the potentials put them, and those tagged 2 moved as one body. The undoped stacks' and crystalline oxides' values were calculated beforehand in the DFT code, with the same PAW files. A threshold shift is the vacuum step of a blank, which is the same stack with a layer of HfO₂, less this stack's.", "check_against_measurements": "This method missed its check: for six elements, differences between mean shifts were 0.32 V off, where 0.25 was allowed and predicting no change gives 0.44. That supports a large change's direction, and not its size. The other quantities are unchecked. No measured shift was compared for Ac. No measured shift was compared for Zr.", "limits": "There is no silicon channel, gate metal or fixed charge, and the layer was put at the interface by hand. The potentials have no explicit long-range electrostatics. PET-MAD's energies favour large dipoles more than r²SCAN's do, so it probably exaggerates differences between layers. The slab's free faces can set its gap. The melt's height is fixed by an assumed volume for each oxide, which the added thickness mostly repeats.", "note": "This is one small glass. Its step scatters from glass to glass by 0.6 to 1.2 V, depending on the layer, so only the mean of many is a prediction. A state's shares are as the DFT code divides it among the atoms, and another division would give other shares.", "zero_of_the_shifts": "The blank only adds HfO₂ to HfO₂, which should shift nothing, yet its vacuum step lies 0.26 ± 0.05 V from that of the stack with no layer, for an unknown cause. So the zero of these shifts is unsure by about that much, and those from the blank were mostly more negative than the measured ones.", "threshold_shift_of_all_cells_V": {"mean": -0.488, "standard_error": 0.071, "cells": 126, "mean_from_the_stack_with_no_layer": -0.225}, "r2SCAN": {"vacuum_step_hafnia_less_silica_eV": -0.994, "slab_gap_eV": 4.31, "highest_filled_state_shares": {"O": 0.95, "Si": 0.0, "Hf": 0.05, "Zr": 0.0, "Ac": 0.0}, "lowest_empty_state_shares": {"O": 0.41, "Si": 0.0, "Hf": 0.42, "Zr": 0.16, "Ac": 0.01}, "threshold_shift_V": -0.628, "largest_force_left_eV_per_angstrom": 0.477, "dopants": {"Ac": {"effective_coordination_number": 5.97, "oxygen_bond_angstrom": 2.567, "share_of_its_oxygens_on_Si": 0.41, "share_of_its_oxygens_on_Hf": 0.45}, "Zr": {"effective_coordination_number": 4.98, "oxygen_bond_angstrom": 2.061, "share_of_its_oxygens_on_Si": 0.33, "share_of_its_oxygens_on_Hf": 0.61}}, "Si_O_Si_bridges": 42, "oxygens_on_one_Si": 12, "O_O_bonds": 0}, "structure_from_the_learned_potentials": {"cell_angstrom": [10.5, 10.5, 29.0], "elements": "O Si O Si O O O Si Si Si Si O O O O O O O Si O O O O O O O O Si Si O O O Si Si Si Si O O O O O Si O Si Si O O Si O O O Si Si Si O O Si O O O O O O O O O O Si Si O O Si O O O O Hf O Hf O Hf O O O O O O O Hf O O O O Hf O Hf Hf Hf Hf Hf O O O O O O O O Hf Hf O O O O O O O O Hf Hf O O Hf O Hf O O Hf O Hf O Hf O O Hf O Hf O Hf Hf O Hf O O O O O O Zr O O O Zr Zr O Ac O O Ac O O O Ac Zr Ac O", "tags": "1110001101110111100011001101110100101100111100011110000000010000010000011221121111111212211212212211222212111121112221121222222221121121221211221111111111111111111111", "positions_angstrom": [[8.361, 3.764, 11.058], [3.055, 1.658, 12.174], [6.462, 2.771, 9.479], [8.991, 2.382, 6.237], [5.299, 9.043, 7.136], [9.316, 6.219, 5.151], [2.242, 0.555, 12.995], [8.172, 0.706, 11.748], [4.609, 7.704, 7.719], [1.86, 4.365, 11.422], [6.884, 4.0, 10.435], [1.708, 10.042, 9.891], [9.418, 9.768, 7.498], [1.038, 8.714, 12.157], [7.014, 5.444, 9.66], [2.426, 5.628, 12.22], [4.042, 5.498, 9.495], [3.86, 3.095, 8.024], [1.38, 1.75, 6.596], [6.755, 5.609, 5.144], [2.349, 3.117, 12.408], [4.717, 7.895, 9.306], [10.026, 8.776, 5.15], [5.055, 3.831, 5.885], [5.854, 3.978, 11.696], [8.34, 1.116, 10.161], [8.08, 2.36, 7.591], [3.854, 6.931, 10.301], [9.429, 5.001, 11.163], [8.843, 6.207, 12.006], [10.437, 7.407, 7.349], [9.557, 0.766, 12.629], [5.292, 5.45, 5.817], [2.692, 6.386, 6.168], [2.578, 0.737, 9.276], [8.342, 5.941, 8.777], [4.571, 7.163, 11.73], [9.653, 5.494, 9.604], [0.071, 2.704, 6.509], [8.96, 0.892, 5.532], [2.084, 4.096, 9.816], [1.232, 8.651, 10.547], [0.264, 4.319, 11.737], [6.637, 7.307, 15.519], [9.948, 10.167, 6.0], [8.339, 5.241, 7.336], [8.464, 3.611, 5.318], [7.437, 1.601, 8.885], [9.519, 3.274, 15.253], [5.118, 7.992, 18.198], [3.096, 9.722, 16.028], [4.161, 2.634, 6.502], [5.199, 0.071, 7.651], [8.218, 5.172, 5.717], [0.951, 0.298, 5.998], [2.693, 2.35, 5.83], [10.4, 7.28, 5.718], [2.547, 5.174, 7.261], [3.906, 0.121, 8.629], [10.298, 8.451, 9.796], [8.208, 7.57, 8.618], [5.4, 6.366, 7.184], [3.919, 6.022, 5.134], [6.625, 0.3, 8.359], [1.715, 1.569, 8.159], [3.074, 1.568, 10.562], [4.995, 1.237, 6.525], [9.597, 8.398, 8.348], [3.162, 4.442, 8.589], [3.12, 7.67, 7.062], [1.366, 6.71, 5.316], [5.894, 2.774, 12.82], [5.52, 6.196, 20.109], [1.806, 9.706, 23.862], [1.808, 6.208, 23.866], [2.601, 1.014, 17.815], [4.039, 4.479, 19.732], [1.805, 2.706, 23.862], [8.875, 4.63, 16.548], [10.276, 6.182, 20.12], [3.804, 0.779, 19.78], [2.948, 6.153, 19.576], [9.198, 9.519, 14.775], [7.506, 4.756, 18.86], [5.508, 7.672, 14.446], [4.212, 4.459, 21.853], [7.513, 9.76, 11.892], [9.461, 4.464, 21.851], [2.957, 7.957, 23.438], [10.276, 9.7, 20.163], [10.482, 8.672, 17.573], [9.465, 7.956, 21.853], [6.109, 0.137, 16.205], [2.954, 0.957, 23.435], [6.732, 0.959, 22.049], [3.912, 7.877, 19.792], [0.371, 9.706, 22.333], [5.622, 6.208, 22.337], [6.401, 9.728, 18.157], [9.657, 7.942, 19.353], [9.458, 0.963, 21.85], [1.486, 4.459, 22.048], [9.498, 9.71, 23.801], [9.496, 2.711, 23.802], [2.856, 2.765, 19.752], [9.499, 6.208, 23.808], [10.027, 3.898, 17.986], [5.152, 1.057, 18.266], [1.261, 10.146, 16.794], [9.276, 4.374, 19.794], [6.736, 4.46, 22.047], [4.991, 4.071, 17.972], [0.155, 2.72, 20.178], [7.196, 1.771, 12.625], [4.208, 0.958, 21.852], [7.059, 6.208, 23.865], [4.249, 9.709, 23.81], [8.85, 6.564, 17.656], [6.647, 2.702, 18.647], [8.203, 0.959, 23.434], [2.818, 9.554, 19.662], [4.249, 6.206, 23.806], [8.208, 7.957, 23.437], [1.491, 7.958, 22.046], [2.954, 4.456, 23.436], [7.055, 2.71, 23.864], [6.739, 7.957, 22.048], [5.618, 2.709, 22.336], [7.057, 9.707, 23.863], [9.414, 1.002, 19.697], [3.582, 5.318, 15.051], [5.619, 9.707, 22.337], [5.392, 2.81, 20.252], [5.39, 9.812, 20.122], [0.369, 2.709, 22.333], [8.149, 2.632, 19.997], [8.206, 4.459, 23.436], [1.483, 0.958, 22.046], [1.357, 2.65, 18.374], [0.371, 6.209, 22.337], [2.026, 3.804, 17.034], [6.759, 6.636, 18.39], [4.214, 7.964, 21.855], [4.245, 2.708, 23.805], [4.594, 1.813, 12.708], [1.0, 8.53, 15.04], [7.793, 0.657, 18.489], [3.876, 2.509, 15.494], [0.442, 10.085, 13.625], [2.307, 7.472, 10.214], [6.334, 5.912, 16.403], [7.682, 8.289, 19.258], [4.212, 0.789, 16.356], [9.697, 7.728, 15.803], [7.29, 3.134, 16.749], [8.195, 1.277, 15.178], [8.0, 6.991, 14.699], [6.093, 3.448, 14.269], [3.095, 7.308, 13.762], [0.702, 0.834, 15.32], [0.077, 1.044, 18.035], [10.347, 5.798, 15.563], [1.387, 3.751, 14.845], [4.953, 4.196, 15.848], [7.009, 7.568, 12.267], [7.122, 8.296, 16.735]]}, "structure_after_r2SCAN": {"cell_angstrom": [10.5, 10.5, 29.0], "elements": "O Si O Si O O O Si Si Si Si O O O O O O O Si O O O O O O O O Si Si O O O Si Si Si Si O O O O O Si O Si Si O O Si O O O Si Si Si O O Si O O O O O O O O O O Si Si O O Si O O O O Hf O Hf O Hf O O O O O O O Hf O O O O Hf O Hf Hf Hf Hf Hf O O O O O O O O Hf Hf O O O O O O O O Hf Hf O O Hf O Hf O O Hf O Hf O Hf O O Hf O Hf O Hf Hf O Hf O O O O O O Zr O O O Zr Zr O Ac O O Ac O O O Ac Zr Ac O", "tags": "1110001101110111100011001101110100101100111100011110000000010000010000011221121111111212211212212211222212111121112221121222222221121121221211221111111111111111111111", "positions_angstrom": [[8.192, 3.824, 11.091], [2.938, 1.619, 12.194], [6.419, 2.806, 9.35], [8.991, 2.382, 6.237], [5.299, 9.043, 7.136], [9.316, 6.219, 5.151], [2.163, 0.571, 13.129], [8.048, 0.728, 11.617], [4.609, 7.704, 7.719], [1.75, 4.338, 11.374], [6.774, 4.022, 10.344], [1.68, 9.898, 9.651], [9.418, 9.768, 7.498], [1.189, 8.69, 12.023], [6.969, 5.494, 9.626], [2.134, 5.642, 12.198], [4.094, 5.454, 9.452], [3.86, 3.095, 8.024], [1.38, 1.75, 6.596], [6.755, 5.609, 5.144], [2.341, 3.131, 12.352], [4.717, 7.882, 9.3], [10.026, 8.776, 5.15], [5.055, 3.831, 5.885], [5.628, 3.883, 11.476], [8.37, 1.238, 10.094], [8.08, 2.36, 7.591], [3.835, 6.874, 10.232], [9.369, 4.956, 11.18], [8.929, 6.207, 12.034], [10.437, 7.407, 7.349], [9.409, 0.673, 12.511], [5.292, 5.45, 5.817], [2.692, 6.386, 6.168], [2.539, 0.675, 9.238], [8.342, 5.941, 8.777], [4.498, 7.06, 11.661], [9.614, 5.437, 9.612], [0.071, 2.704, 6.509], [8.96, 0.892, 5.532], [2.062, 4.11, 9.781], [1.259, 8.555, 10.419], [0.158, 4.114, 11.652], [6.431, 7.114, 15.213], [9.948, 10.167, 6.0], [8.339, 5.241, 7.336], [8.464, 3.611, 5.318], [7.414, 1.622, 8.849], [9.169, 3.168, 14.662], [4.626, 7.878, 17.567], [2.81, 9.534, 15.693], [4.161, 2.634, 6.502], [5.199, 0.071, 7.651], [8.218, 5.172, 5.717], [0.951, 0.298, 5.998], [2.693, 2.35, 5.83], [10.4, 7.28, 5.718], [2.547, 5.174, 7.261], [3.906, 0.121, 8.629], [10.26, 8.386, 9.808], [8.208, 7.57, 8.618], [5.4, 6.366, 7.184], [3.919, 6.022, 5.134], [6.625, 0.3, 8.359], [1.715, 1.569, 8.159], [2.89, 1.44, 10.595], [4.995, 1.237, 6.525], [9.597, 8.398, 8.348], [3.162, 4.442, 8.589], [3.12, 7.67, 7.062], [1.366, 6.71, 5.316], [5.757, 2.737, 12.642], [4.712, 6.112, 19.54], [1.04, 9.554, 23.222], [1.041, 6.056, 23.227], [2.168, 1.108, 17.17], [3.116, 4.384, 18.973], [1.039, 2.553, 23.223], [8.395, 4.532, 15.756], [9.788, 6.019, 19.617], [3.279, 0.792, 19.068], [2.239, 6.169, 18.905], [8.879, 8.944, 13.998], [6.696, 4.596, 18.747], [5.519, 7.636, 14.04], [3.445, 4.306, 21.213], [7.284, 9.843, 11.541], [8.695, 4.311, 21.212], [2.191, 7.804, 22.798], [9.66, 9.55, 19.615], [9.959, 8.434, 17.203], [8.699, 7.803, 21.214], [5.654, -0.018, 15.561], [2.188, 0.804, 22.795], [5.966, 0.806, 21.41], [3.29, 7.818, 19.094], [-0.395, 9.554, 21.693], [4.856, 6.055, 21.697], [5.872, 9.572, 17.508], [9.006, 7.75, 18.931], [8.692, 0.81, 21.21], [0.72, 4.306, 21.408], [8.732, 9.558, 23.161], [8.73, 2.558, 23.163], [2.122, 2.564, 19.363], [8.733, 6.055, 23.169], [9.478, 3.68, 17.332], [4.681, 0.925, 17.576], [1.027, 9.821, 16.696], [8.666, 4.356, 19.071], [5.97, 4.307, 21.407], [4.492, 4.014, 17.53], [-0.496, 2.616, 19.573], [7.086, 1.773, 12.522], [3.442, 0.805, 21.213], [6.292, 6.055, 23.226], [3.482, 9.556, 23.171], [8.246, 6.119, 17.587], [6.04, 2.663, 18.163], [7.437, 0.806, 22.795], [2.14, 9.445, 18.561], [3.482, 6.053, 23.166], [7.442, 7.805, 22.797], [0.725, 7.805, 21.407], [2.188, 4.303, 22.797], [6.289, 2.557, 23.224], [5.972, 7.804, 21.409], [4.852, 2.557, 21.697], [6.291, 9.554, 23.224], [8.824, 0.855, 19.101], [3.212, 5.396, 14.847], [4.853, 9.554, 21.698], [4.598, 2.471, 19.607], [4.632, 9.67, 19.495], [-0.398, 2.556, 21.694], [7.58, 2.469, 19.36], [7.44, 4.306, 22.796], [0.716, 0.805, 21.406], [0.757, 2.543, 17.901], [-0.396, 6.056, 21.697], [1.798, 4.001, 17.141], [6.156, 6.443, 18.089], [3.447, 7.811, 21.216], [3.479, 2.555, 23.165], [4.514, 1.684, 12.642], [0.752, 8.365, 14.875], [7.35, 0.423, 17.778], [3.395, 2.631, 15.114], [0.232, 9.922, 13.437], [2.282, 7.351, 10.049], [5.774, 5.909, 16.122], [7.041, 8.164, 18.808], [3.788, 0.725, 15.637], [9.44, 7.572, 15.401], [6.855, 3.116, 16.333], [8.084, 1.016, 15.11], [7.753, 6.307, 14.669], [5.843, 3.585, 13.992], [3.01, 7.456, 13.614], [0.165, 0.444, 15.166], [-0.356, 0.802, 17.598], [10.119, 5.674, 15.352], [1.197, 3.969, 14.623], [4.602, 4.197, 15.479], [7.009, 7.623, 11.991], [7.008, 8.228, 16.241]]}, "run_times": ["melt and quench of 2 cells with the learned potential PET-MAD, 64 runs (166 atoms): 3,029 to 5,940 s each on 4 vCPUs (AMD EPYC, Intel Xeon).", "r²SCAN relaxation, 128 runs (166 atoms): 300 to 3,095 s each on 16 vCPUs (AMD EPYC, Intel Xeon).", "HSE06 single point, 4 runs (166 atoms): 790 to 1,558 s each on 16 vCPUs (AMD EPYC, Intel Xeon)."]}